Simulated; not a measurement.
{"formula": "BiPCl", "space_group": "C2/m", "property": "electric field gradients and quadrupole couplings", "method": {"name": "r²SCAN+rVV10", "program": "dft", "known_error": "In our tests on 74 crystals, 83 quadrupole couplings of various elements lay typically 10% from the measured ones, and within 25% four times in five, though small ones can be far off."}, "notes": ["The gradients are for atoms at rest. Vzz is the tensor's principal value of largest size. A coupling is the size of eQVzz/h, for the isotope's tabulated quadrupole moment Q (Stone, IAEA, INDC(NDS)-0833, 2021, and for Bi arXiv:2503.19488). The gradients are calculated with harder PAW data than usual, which can change the gradients at elements other than Bi by about a tenth.", "Spin–orbit coupling is left out, which can move the gradients at and beside Bi. In our tests it moved some heavy elements' by next to nothing, and Bi's in Bi₂Se₃ by over half.", "The remaining notes are on the crystal's structure and ground state.", "Without spin–orbit coupling, the gap in r²SCAN+rVV10 of a compound of Pb, Bi or Po can be far wider than the real one, as it is in PbTe and Bi₂Te₃.", "With spin–orbit coupling a gap in r²SCAN+rVV10 is usually too narrow, so it needn't be nearer the real one than the gap without."], "structure": {"cell": {"a": 9.558, "b": 4.172, "c": 8.039, "beta": 96.5}, "sites": [["Bi", "4i", 0.1736, 0, 0.2716], ["P", "4i", 0.3932, 0, 0.5292], ["Cl", "4i", 0.1279, 0, 0.8466]], "relaxed_in": "r²SCAN+rVV10", "starting_structure": "a calculated one from the Alexandria database"}, "values": {"sites": {"Bi": {"Vzz_1e21_V_per_m2": 35.4, "asymmetry": 0.75, "Vzz_axis": "along a", "isotope": "209Bi", "quadrupole_coupling_size_MHz": 361, "highest_NQR_line_MHz": 57.3}, "P": {"Vzz_1e21_V_per_m2": 4.64, "asymmetry": 0.19}, "Cl": {"Vzz_1e21_V_per_m2": 4.89, "asymmetry": 0.36, "isotope": "35Cl", "quadrupole_coupling_size_MHz": 9.65, "highest_NQR_line_MHz": 4.93}}}, "ground_state": {"method": "r²SCAN+rVV10", "program": "dft", "energy_above_hull_meV_per_atom": 0, "magnetic_order": "none"}, "notes_on_the_results": {"notes": ["By Löwdin's projections, Bi's p orbital along the axis of Vzz holds 0.70 electrons, and the two across it 0.81 each on average. These counts move charge from anions to cations, so they compare only between sites with like neighbours, and to about 0.03 electron. In our tests an imbalance of under 0.2 electron followed the gradient poorly."]}, "run_times": {"this_property": ["r²SCAN+rVV10 single point with electric field gradients (6 atoms, 240 k-points, 800 eV cutoff): 55 s on 4 vCPUs (Intel Xeon).", "r²SCAN+rVV10 single point (6 atoms, 240 k-points): 19 s on 4 vCPUs (Intel Xeon).", "Together these used 4.9 vCPU-minutes."]}}